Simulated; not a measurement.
{"formula": "YHf2Pt2", "space_group": "I4/mmm", "property": "orbital make-up of the electronic states", "method": {"name": "r²SCAN, with Löwdin's projections of the states", "program": "our DFT code", "known_error": "In our tests on 61 crystals, our DFT code and VASP agreed within 0.05 eV on a centre and 1 point on a share nine times in ten, but another choice of orbitals often changes a share by 10 to 60% of itself, and typically moves a centre by 0.1 eV, or by 0.3 for an early metal's d and 0.7 for a metal's p."}, "notes": ["Our DFT code projects the states on free atoms' orbitals, made orthogonal by Löwdin's method, and our own script averages over energy, so counts and shares are approximate.", "A shell's centre is the mean energy of the middle 80% of its filled states, over all its element's atoms, and its marks are the means around their 10% and 90% points. Its count includes its share of the bonds, so a formally empty shell has one too.", "Energies are from the Fermi level, and states are counted down to −12 eV, or −17 for Y 4d and Hf 5d. A shell may have gaps between its marks, so its centre is a mean and needn't be a level. Weight in a distant band can pull a mark far out, and the centre too.", "Densities of states are of both spins, and are converged to about 5%, except beside narrow peaks and in dips. Those at the Fermi level are averaged over about 0.1 eV, so beside a steep edge they take in its tail.", "The rest of the states lies in shells that aren't named, such as most elements' outer s, or in no orbital, as between the atoms. Most metals' empty p shells aren't projected on, so their neighbours' counts and shares take in part of that weight.", "The d shell of Y is wide enough to take in part of the neighbours' states, so its weight in the filled states and at the Fermi level can be too high.", "These states are calculated without spin–orbit coupling, which would split Hf 5d and Pt 5d."], "structure": {"cell": {"a": 4.544, "c": 10.788}, "sites": [["Y", "2a", 0, 0, 0], ["Hf", "4d", 0, 0.5, 0.25], ["Pt", "4e", 0, 0, 0.3791]], "relaxed_in": "r²SCAN", "starting_structure": "a calculated one from the Alexandria database"}, "values": {"filled_shells": {"Y 4d": {"electrons_per_atom": 1.9, "centre_eV": -1.93, "lower_mark_eV": -5.2, "upper_mark_eV": -0.2}, "Hf 5d": {"electrons_per_atom": 3.0, "centre_eV": -2.72, "lower_mark_eV": -5.1, "upper_mark_eV": -0.5}, "Pt 5d": {"electrons_per_atom": 8.8, "centre_eV": -4.41, "lower_mark_eV": -5.3, "upper_mark_eV": -3.1}}, "states_at_the_fermi_level_per_eV_per_atom": 0.65, "mean_states_per_eV_per_atom_in_ranges_from_the_fermi_level": {"−1.5 to 0 eV": 0.62, "−0.3 to 0 eV": 0.7, "0 to 0.3 eV": 0.63, "0 to 1.5 eV": 0.94}, "shares_at_the_fermi_level_percent": {"Y 4d": 34, "Hf 5d": 32, "Pt 5d": 9, "the rest": 26}, "states_at_the_fermi_level_per_eV_per_atom_of_its_element": {"Y 4d": 1.1, "Hf 5d": 0.52, "Pt 5d": 0.15}}, "ground_state": {"method": "r²SCAN", "program": "our DFT code", "energy_above_hull_meV_per_atom": 86, "magnetic_order": "none"}, "notes_on_the_results": {"notes": ["Within 1.5 eV of the Fermi level the density of states, per eV and atom and averaged over about 0.1 eV, is highest (2.17) at +1.40 eV. Within 1.5 eV of the Fermi level it is lowest (0.41) at +0.50 eV."]}, "run_times": {"this_property": ["Our DFT code, r²SCAN single point with density of states (5 atoms, 9×9×9 k-mesh, 16×16×16 k-mesh for the density of states): 62 s on 4 vCPUs (Intel Xeon)."]}}